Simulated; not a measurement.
{"formula": "FeCoPd4", "space_group": "P4/mmm", "property": "Bader charges", "method": {"name": "r²SCAN, with Bader's analysis of the density", "program": "our DFT code", "known_error": "In our tests on over 100 crystals, our DFT code's and VASP's mean charges of an element differed by 0.01 e in the median, and by about 0.3 e at most, in perchlorates, where our DFT code's match a calculation with all the electrons."}, "notes": ["Sites are numbered by element in the order of the structure's list, and are given only where an element's atoms differ by 0.05 e or more.", "A Bader charge is not an oxidation state: in a salt it's usually smaller, and in an alloy it also counts how the atoms share the space.", "Our own script averages the atoms' charges, and gives any maximum of the density on a bond between two like atoms of a non-metal or metalloid to those atoms.", "Electrons between the atoms, as in an electride, count as an atom's unless the density has a maximum there.", "The remaining notes are on the crystal's structure and ground state.", "r²SCAN puts the magnetic metals Cr, Fe and Co too low in energy beside many of their compounds, so one that has been made can seem unstable, most of all where that element is among its competing phases.", "r²SCAN can give a metal moments that are too large, or that the real one lacks, and can choose the wrong order."], "structure": {"cell": {"a": 2.724, "c": 11.3}, "sites": [["Fe", "1a", 0, 0, 0], ["Co", "1d", 0.5, 0.5, 0.5], ["Pd", "2g", 0, 0, 0.3427], ["Pd", "2h", 0.5, 0.5, 0.1591]], "relaxed_in": "r²SCAN", "starting_structure": "a calculated one from the Alexandria database"}, "values": {"mean_charges_e": {"Fe": 0.67, "Co": 0.49, "Pd": -0.29}, "charges_of_unlike_sites_e": {"Pd1": -0.26, "Pd2": -0.33}, "mean_basin_volumes_Å3": {"Fe": 10.6, "Co": 10.8, "Pd": 15.6}}, "ground_state": {"method": "r²SCAN", "program": "our DFT code", "energy_above_hull_meV_per_atom": 30, "magnetic_order": "ferromagnetic"}, "run_times": {"this_property": ["Our DFT code, r²SCAN single point with Bader charges (6 atoms, 1,296 k-points, spin-polarised): 80 s on 4 vCPUs (AMD EPYC)."]}}